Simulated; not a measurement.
{"formula": "BaSnO3", "space_group": "Pm-3m", "property": "the electronic and static permittivities, Born charges and optical vibrations at Γ", "method": {"name": "the dielectric response, starting from the crystal as relaxed in r²SCAN", "program": "our DFT code", "run_in": "r²SCAN", "as_run": ["Our DFT code calculated the response to a field and the vibrations at Γ by perturbation theory in r²SCAN, for the relaxed crystal."], "by_quantity": ["birefringence: r²SCAN, of the electrons alone, at long wavelengths; in size", "refractive index: r²SCAN, of the electrons alone, at long wavelengths"], "in_general": "Perturbation theory gives the electronic permittivity and, except in most magnets, the Born charges. Where it can't take the ground state's functional, another stands in. Harmonic vibrations give the ions' part. Against measurements, r²SCAN's electronic permittivity was typically 5% off (HSE06's 2%), at worst 31% high or 66% low, and the top frequency 3%. Across 120 crystals, r²SCAN's static permittivity was typically 4% off below 20, and 21% above. Our DFT code gives the electrons' response and force constants. A repeat uses VASP. Our own scripts take slopes where runs give only forces or Berry phases, impose symmetry and sum rules, find the modes, and apply Gonze and Lee's formulas."}, "notes": ["Our DFT code calculated the response to a field and the vibrations at Γ by perturbation theory in r²SCAN, for the relaxed crystal."], "structure": {"cell": {"a": 4.131}, "sites": [["Ba", "1a", 0, 0, 0], ["Sn", "1b", 0.5, 0.5, 0.5], ["O", "3c", 0, 0.5, 0.5]], "relaxed_in": "r²SCAN", "starting_structure": "a measured one from the Crystallography Open Database"}, "values": {"electronic_permittivity": 4.35, "static_permittivity": 18.3, "refractive_index": 2.085, "birefringence": 0, "lowest_optical_vibration_at_Γ_in_cm⁻¹": 132, "highest_vibration_at_Γ_without_the_longitudinal_shift_in_cm⁻¹": 615, "highest_vibration_at_Γ_with_the_longitudinal_shift_in_cm⁻¹": 710}, "notes_on_the_results": {"notes": ["Electronic permittivity ε∞, with the ions held: 4.35. Well below the gap and above the vibrations, the mean gives a refractive index of 2.085.", "Born charges in e, as means over directions: Ba +2.74, Sn +4.44, O −2.39 (principal values −3.35, −1.92 and −1.92).", "Static permittivity, with the ions free and the cell held: 18.3. Of the 14.0 that the ions add to the mean, 8.09 comes from the vibration at 247 cm⁻¹ (kinetic energy 74% O and 26% Sn) and 4.86 from that at 132 cm⁻¹ (55% Ba, 30% Sn and 15% O). The polar vibrations' mean frequency, weighted by what each adds and taken over inverse squares, is 183 cm⁻¹.", "Optical vibrations at Γ, without the longitudinal shift, in cm⁻¹: 132* (×3), 230 (×3), 247* (×3), 615* (×3). Those marked * are infrared-active. The lowest one's kinetic energy is 55% Ba, 30% Sn and 15% O, and the highest one's 95% O. With the field that a long polar wave brings, the highest frequency in any direction is 710 cm⁻¹."]}, "run_times": {"this_calculation": ["Our DFT code, r²SCAN DFPT Γ-point phonons, permittivity and Born charges with their ground state (5 atoms, 256 k-points, 256-point k-mesh for the field's response in a reduced basis): 5.0 min on 4 vCPUs (Intel Xeon)."]}}